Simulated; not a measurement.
{"material": "amorphous Y₈₁Ti₁₉ oxide", "family": "amorphous high-κ oxides", "design": {"base": "Y", "second": "Ti", "second_percent": 19, "third": null, "third_percent": 0, "fourth": null, "fourth_percent": 0, "nitrogen": 0}, "nominal_atomic_percent": {"O": 61.46, "Ti": 7.32, "Y": 31.21}, "method": "One cell of this glass, which learned potentials quenched from the melt and DFT then relaxed. One cell's values scatter about the glass's. Springs kept the hot anions from pairing. So fast a quench leaves more disorder than a real glass has, and the composition may really crystallise or unmix. VASP then calculated the cells in r²SCAN+rVV10 at one k-point, without spin. A cell counts as relaxed if no force is over 0.15 eV/Å. A learned potential proposes how the ions follow a strain or a field, and directions in which it slides are pinned. That can leave one cell's modulus a fifth too high. The moduli are Voigt's averages, an upper bound. Neighbours are counted within 1.32 times the cation's usual distance to its three nearest anions, and their means are over the cations. The mean bond length averages each kind of bond's median. The formation energy is from the elements' crystals and molecules, whose runs had their own cutoff and k-meshes, with no correction. The electrons' responses are plain r²SCAN's. The spectrum is of independent electrons on a finer mesh, with the empty bands raised by HSE06's shift. Tauc's line is fitted where α is 30,000 to 200,000 per cm, and no gap is given where it ends well below the cells' lowest transitions. The index is at 633 nm, from ε∞ in a finite field, with that spectrum's dispersion.", "check_against_measurements": {"summary": "Against measurements on dense films and bulk glasses of oxides and oxynitrides, this method's mean error, and its root-mean-square error in a change, were: density 1% low and 5% (45 cases); Young's modulus 18% low and 21% (29 cases); index 1% high and 3% (34 cases); dielectric constant κ 3% low and 37% (76 cases); Tauc gap 13% low and 23% (31 cases, and 1 with no value). Over amorphous materials of all sorts, they were 1% high and 2% for 50 bond lengths, and 1% high and 13% for 53 coordination numbers. No formation energy or thermal conductivity was compared.", "properties": {"density": {"bar": "met", "least_change_taken_as_resolved": "12%"}, "Young's modulus": {"bar": "missed, with an error in a change of 21% (23% among films), against a bar of 11% and 64% for predicting no change", "least_change_taken_as_resolved": "26%"}, "refractive index": {"bar": "missed, with an error in a change of 4.1% among films, against a bar of 3.5% and 19% for predicting no change", "least_change_taken_as_resolved": "7%"}, "dielectric constant κ": {"bar": "missed, with an error in a change of 37% (45% among films), against a bar of 15% and 90% for predicting no change", "least_change_taken_as_resolved": "57%"}, "Tauc gap": {"bar": "missed, with an error in a change of 23%, against a bar of 9% and 39% for predicting no change", "least_change_taken_as_resolved": "26%"}, "mean bond length": {"bar": "missed, with an error in a change of 2.7% among films, against a bar of 2% and 22% for predicting no change", "least_change_taken_as_resolved": "4%"}, "mean coordination number": {"bar": "missed, with an error in a change of 13% (15% among films), against a bar of 10% and 69% for predicting no change", "least_change_taken_as_resolved": "17%"}}}, "atoms_in_the_cell": {"O": 64, "Ti": 8, "Y": 32}, "density_g_per_cm3": 5.009, "youngs_modulus_gpa": 116.0, "mean_coordination": 6.15, "mean_bond_length_angstrom": 2.231, "formation_energy_ev_per_atom": -3.741, "bulk_modulus_gpa": 106.876, "shear_modulus_gpa": 43.969, "failures": [], "structure_from_the_learned_potential": {"cubic_cell_side_angstrom": 11.278, "positions_angstrom": {"O": [[4.187, 5.327, 8.226], [1.77, 9.177, 2.648], [6.495, 9.673, 3.248], [11.188, 8.242, 0.82], [6.284, 7.827, 1.108], [3.449, 4.588, 0.063], [10.458, 7.528, 7.186], [10.893, 5.447, 3.143], [8.888, 6.63, 10.733], [6.707, 11.087, 7.573], [6.643, 3.406, 3.963], [5.179, 2.885, 6.489], [6.791, 10.192, 10.677], [11.173, 0.775, 5.96], [1.574, 2.93, 2.116], [11.04, 5.095, 5.93], [8.609, 3.051, 5.883], [2.442, 7.886, 6.026], [3.287, 0.408, 7.186], [8.179, 5.64, 4.764], [1.008, 2.64, 10.511], [2.535, 5.125, 5.737], [9.566, 9.355, 9.877], [8.977, 10.241, 7.215], [9.091, 7.553, 2.385], [8.305, 8.331, 5.122], [9.071, 1.744, 8.135], [1.496, 4.869, 8.651], [3.936, 8.59, 4.037], [4.376, 10.151, 1.169], [9.164, 1.233, 10.8], [0.4, 0.276, 2.722], [5.547, 6.065, 3.309], [4.746, 8.345, 8.236], [6.625, 0.713, 4.773], [9.019, 10.309, 1.568], [0.149, 8.531, 4.617], [3.455, 1.524, 0.486], [4.063, 10.858, 9.643], [8.213, 4.369, 1.985], [1.026, 11.177, 11.213], [7.282, 7.689, 8.317], [9.432, 11.059, 4.43], [1.772, 7.885, 8.889], [10.13, 4.394, 8.778], [5.721, 6.489, 6.307], [1.351, 2.208, 7.604], [6.585, 1.674, 1.683], [6.073, 4.342, 0.539], [2.623, 2.267, 5.19], [1.004, 10.478, 8.294], [3.272, 7.565, 0.344], [2.681, 5.907, 3.021], [7.089, 4.914, 8.409], [3.94, 0.127, 3.443], [9.485, 1.852, 2.785], [6.43, 2.035, 9.749], [3.798, 2.586, 9.083], [5.224, 6.53, 10.116], [4.424, 3.311, 2.51], [11.086, 2.828, 4.574], [0.769, 5.685, 11.207], [1.856, 10.428, 5.512], [10.12, 3.769, 0.031]], "Ti": [[5.634, 6.705, 8.206], [2.015, 8.982, 4.519], [3.118, 3.178, 1.24], [0.297, 4.253, 10.116], [10.706, 1.084, 4.019], [4.759, 9.858, 2.97], [1.815, 1.034, 6.224], [6.581, 3.491, 2.106]], "Y": [[0.365, 9.281, 10.166], [8.297, 8.621, 0.332], [7.148, 9.073, 6.701], [4.899, 6.114, 1.253], [1.108, 6.402, 7.096], [2.919, 9.468, 7.692], [5.013, 8.816, 10.644], [2.36, 11.224, 1.704], [7.813, 0.234, 2.901], [1.348, 4.31, 4.008], [5.5, 0.659, 11.277], [4.893, 1.984, 4.388], [2.185, 1.031, 9.522], [8.227, 0.859, 6.211], [6.839, 4.448, 6.075], [9.184, 3.865, 3.881], [5.304, 4.078, 9.804], [9.955, 6.822, 4.963], [10.875, 9.79, 6.556], [4.001, 6.47, 4.781], [8.994, 6.441, 8.667], [2.841, 6.214, 9.874], [3.1, 3.656, 7.25], [8.532, 3.038, 9.796], [7.201, 7.451, 3.403], [10.591, 9.362, 2.607], [5.159, 1.156, 8.022], [1.619, 7.101, 1.595], [10.584, 3.084, 6.934], [10.782, 1.67, 0.769], [8.41, 11.08, 9.294], [9.841, 5.733, 1.151]]}}, "structure_relaxed_by_dft": {"cubic_cell_side_angstrom": 11.212, "positions_angstrom": {"O": [[4.05, 5.352, 8.149], [1.791, 9.142, 2.547], [6.552, 9.597, 3.228], [11.023, 8.175, 0.837], [5.945, 8.001, 1.291], [3.322, 4.599, 0.051], [10.566, 7.576, 7.109], [10.896, 5.451, 3.076], [8.539, 6.644, 10.838], [6.82, 11.102, 7.743], [6.648, 3.273, 4.137], [5.145, 2.808, 6.472], [6.752, 10.155, 10.627], [11.092, 0.797, 5.954], [1.484, 2.849, 1.959], [10.98, 5.101, 5.884], [8.667, 3.042, 5.935], [2.655, 7.805, 5.847], [3.436, 0.382, 6.859], [8.14, 5.599, 4.781], [0.774, 2.599, 10.287], [2.533, 5.035, 5.591], [9.529, 9.071, 9.799], [8.999, 10.155, 7.246], [8.947, 7.566, 2.485], [8.226, 8.273, 5.189], [9.134, 1.787, 8.222], [1.377, 4.812, 8.517], [4.032, 8.242, 3.676], [4.354, 10.232, 0.967], [8.931, 1.293, 10.869], [0.437, 0.297, 2.719], [5.663, 5.618, 3.1], [4.909, 8.384, 7.99], [6.684, 0.54, 4.959], [8.99, 10.341, 1.552], [0.293, 8.372, 4.514], [3.499, 1.599, 0.454], [3.908, 10.711, 9.38], [8.072, 4.468, 2.1], [1.011, 11.108, 11.166], [7.318, 7.515, 8.115], [9.495, 10.896, 4.406], [1.821, 7.87, 8.735], [9.943, 4.57, 8.778], [5.659, 6.321, 6.171], [1.43, 2.162, 7.491], [6.376, 1.705, 2.006], [5.85, 4.245, 0.621], [2.599, 2.2, 5.018], [1.035, 10.461, 8.228], [3.098, 7.603, 0.263], [2.775, 5.749, 2.801], [6.803, 4.817, 8.403], [4.012, 11.029, 3.396], [9.43, 1.852, 2.831], [6.343, 2.096, 9.748], [3.722, 2.544, 8.994], [5.129, 6.584, 10.028], [4.199, 3.226, 2.73], [11.071, 2.832, 4.565], [0.664, 5.761, 11.043], [1.827, 10.303, 5.438], [9.987, 3.814, 0.094]], "Ti": [[5.623, 6.602, 8.108], [2.136, 8.899, 4.385], [3.118, 3.203, 1.283], [0.17, 4.286, 10.026], [10.684, 1.088, 4.013], [4.882, 9.533, 2.653], [1.849, 0.994, 6.104], [6.395, 3.791, 2.374]], "Y": [[0.455, 9.211, 10.115], [8.115, 8.635, 0.496], [7.039, 9.122, 6.719], [4.746, 6.16, 1.173], [1.221, 6.387, 6.94], [2.986, 9.459, 7.566], [4.882, 8.897, 10.438], [2.434, 0.016, 1.722], [7.774, 0.268, 2.999], [1.401, 4.194, 3.875], [5.631, 0.815, 0.195], [4.925, 1.743, 4.387], [2.101, 1.043, 9.457], [8.343, 0.863, 6.304], [6.834, 4.345, 6.143], [9.165, 3.847, 3.922], [5.169, 4.047, 9.779], [9.909, 6.813, 4.963], [10.861, 9.745, 6.438], [4.036, 6.246, 4.633], [9.172, 6.867, 8.821], [2.721, 6.175, 9.784], [3.125, 3.599, 7.142], [8.4, 3.127, 9.781], [7.123, 7.302, 3.557], [10.552, 9.375, 2.609], [5.133, 1.109, 8.034], [1.524, 7.038, 1.594], [10.619, 3.167, 6.989], [10.678, 1.684, 0.779], [8.456, 11.006, 9.333], [9.707, 5.771, 1.179]]}}, "run_times": ["melt and quench on the learned potential PET-MAD-S 1.6 (with VASP's single points, to correct its pressure), 6 runs (101 to 104 atoms): 14,227 to 20,185 s each on 4 vCPUs (AMD EPYC).", "r²SCAN+rVV10 relaxation in VASP, 6 runs (101 to 104 atoms): 494 to 4,185 s each on 16 vCPUs (AMD EPYC).", "r²SCAN response to a field in VASP, 4 runs (101 to 104 atoms): 2,482 to 4,193 s each on 16 vCPUs (AMD EPYC).", "r²SCAN+rVV10 force constants in VASP, 4 runs (101 to 104 atoms): 938 to 2,066 s each on 16 vCPUs (AMD EPYC).", "r²SCAN+rVV10 elastic constants in VASP, 6 runs (101 to 104 atoms): 963 to 2,572 s each on 16 vCPUs (AMD EPYC, Intel Xeon).", "HSE06 levels in VASP, 4 runs (101 to 104 atoms): 400 to 626 s each on 16 vCPUs (AMD EPYC).", "r²SCAN optical spectrum in VASP, 4 runs (101 to 104 atoms): 974 to 1,902 s each on 16 vCPUs (AMD EPYC)."]}